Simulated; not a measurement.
{"formula": "MgTiO3", "space_group": "R-3", "property": "shifts of the vibrations at Γ with pressure", "method": {"name": "harmonic modes at Γ, from force constants by perturbation theory in r²SCAN, in cells with 2% less and more volume, with the shape and atoms relaxed", "program": "The DFT code, with our own scripts for the modes and their slopes", "known_error": "In our tests on 14 insulators without moments, half of 62 measured slopes, all under 10 cm⁻¹ per GPa, were met within 0.4, and nine in ten within 1.1."}, "notes": ["A Grüneisen parameter is −d ln ν/d ln V, and a slope is that times the frequency over the bulk modulus, both at zero pressure and 0 K.", "Polar modes are taken at their transverse frequencies.", "In our tests, two codes' Grüneisen parameters differed by up to 0.15 for lines above 170 cm⁻¹, and mostly by up to 0.4 for those from 90 to 150, and none under 90 was compared.", "The remaining notes are on the crystal's structure and ground state.", "In a wide-gap oxide of Ti, V, Nb, Ta, Mo or W, the gap in r²SCAN is typically 0 to 15% below the measured edge of absorption, by our tests."], "values": {"highest_mode_slope_cm-1_per_GPa": 3.8, "highest_mode_gruneisen_parameter": 0.94, "least_gruneisen_parameter_of_modes_from_50_cm-1": 0.78, "modes": [{"frequency_cm-1": 227, "symmetry": "Ag", "allowed_in": "Raman", "gruneisen_parameter": 1.52, "slope_cm-1_per_GPa": 1.9, "kinetic_energy_and_motion": "Ti 76%, Mg 21%"}, {"frequency_cm-1": 307, "symmetry": "Ag", "allowed_in": "Raman", "gruneisen_parameter": 1.48, "slope_cm-1_per_GPa": 2.6, "kinetic_energy_and_motion": "Mg 74%, Ti 22%"}, {"frequency_cm-1": 324, "symmetry": "Eg", "allowed_in": "Raman", "gruneisen_parameter": 1.33, "slope_cm-1_per_GPa": 2.4, "kinetic_energy_and_motion": "Ti 48%, O 33%, Mg 19%"}, {"frequency_cm-1": 353, "symmetry": "Eg", "allowed_in": "Raman", "gruneisen_parameter": 1.63, "slope_cm-1_per_GPa": 3.2, "kinetic_energy_and_motion": "Mg 59%, O 34%"}, {"frequency_cm-1": 398, "symmetry": "Ag", "allowed_in": "Raman", "gruneisen_parameter": 1.23, "slope_cm-1_per_GPa": 2.8, "kinetic_energy_and_motion": "O 97%"}, {"frequency_cm-1": 487, "symmetry": "Eg", "allowed_in": "Raman", "gruneisen_parameter": 1.22, "slope_cm-1_per_GPa": 3.4, "kinetic_energy_and_motion": "O 64%, Ti 25%"}, {"frequency_cm-1": 494, "symmetry": "Ag", "allowed_in": "Raman", "gruneisen_parameter": 1.47, "slope_cm-1_per_GPa": 4.1, "kinetic_energy_and_motion": "O 99%; stretches Ti–O"}, {"frequency_cm-1": 648, "symmetry": "Eg", "allowed_in": "Raman", "gruneisen_parameter": 1.26, "slope_cm-1_per_GPa": 4.6, "kinetic_energy_and_motion": "O 84%, Ti 15%; stretches Ti–O"}, {"frequency_cm-1": 713, "symmetry": "Au", "allowed_in": "infrared", "gruneisen_parameter": 0.78, "slope_cm-1_per_GPa": 3.1, "kinetic_energy_and_motion": "O 93%; stretches Ti–O"}, {"frequency_cm-1": 717, "symmetry": "Ag", "allowed_in": "Raman", "gruneisen_parameter": 0.94, "slope_cm-1_per_GPa": 3.8, "kinetic_energy_and_motion": "O 98%; stretches Ti–O"}], "other_modes_as_cm-1_and_gruneisen_parameter": [[269, 1.9], [287, 1.18], [310, 1.48], [326, 2.14], [410, 1.62], [446, 1.42], [506, 1.34], [553, 1.45]], "bulk_modulus_GPa": 177, "percent_change_of_axes_for_1_percent_of_volume": {"a": 0.28, "c": 0.44}}, "measured": ["The measured highest Raman-active phonon that isn't an LO mode is 714 cm⁻¹, at room temperature, by Raman spectroscopy, on a polycrystal (Okada et al., American Mineralogist, 2008).", "A measured frequency includes anharmonicity, which a harmonic one leaves out, and a mode that the measurement doesn't see can lie higher.", "Measured: bulk modulus 161 GPa (single crystal, high-pressure single-crystal X-ray diffraction)."], "structure": {"cell": {"a": 5.054, "c": 13.879}, "sites": [["Mg", "6c", 0, 0, 0.1454], ["Ti", "6c", 0, 0, 0.356], ["O", "18f", 0.0177, 0.3717, 0.92]], "relaxed_in": "r²SCAN", "starting_structure": "a measured one from the Crystallography Open Database"}, "ground_state": {"method": "r²SCAN", "program": "dft", "energy_above_hull_meV_per_atom": 0, "magnetic_order": "none"}, "notes_on_the_results": {"notes": ["A separate calculation of its harmonic spectrum, by frozen waves, found no imaginary mode at its own wavevectors."]}, "run_times": {"this_property": ["r²SCAN relaxation in a fixed cell, 5 runs (10 atoms, 432 k-points): from 5 s (1 step) to 41 s (6 steps) on 16 vCPUs (Intel Xeon), summing to 80 s.", "r²SCAN DFPT Γ-point phonons with their ground state, 3 runs (10 atoms, 98 k-points): 30 to 36 s each on 16 vCPUs (AMD EPYC), summing to 99 s.", "Together these used 48 vCPU-minutes."]}}